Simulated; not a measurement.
{"material": "amorphous SiO₂/largely crystalline HfO₂ with an oxide layer of Mg", "family": "dipole layers between amorphous silica and largely crystalline hafnia", "design": {"dopant": "Mg", "codopant": null, "share": 50}, "added_cations_1e14_per_cm2": {"Mg": 7.26}, "method": "Learned potentials made this structure. NEP89 quenched the two films, and PET-MAD relaxed them, and then, with every mass set to 25 u, melted the middle of the stack at 5000 K, held it at 3200 K for 4.5 ps, cooled it to 1400 K in 9 ps and then to 100 K, and relaxed it. r²SCAN at 500 eV (PAW, Γ point, dipole correction) then relaxed it for up to 12 steps, towards 0.12 eV/Å. Atoms tagged 0 stayed where the potentials put them, and those tagged 2 moved as one body. A threshold shift is the vacuum step of a blank, which is the same stack with a layer of HfO₂, less this stack's.", "check_against_measurements": "This method missed its check: for six elements, differences between mean shifts were 0.32 V off, where 0.25 was allowed and predicting no change gives 0.44. That supports a large change's direction, and not its size. The other quantities are unchecked.", "limits": "There is no silicon channel, gate metal or fixed charge, and the layer was put at the interface by hand. The potentials have no explicit long-range electrostatics. PET-MAD's energies favour large dipoles more than r²SCAN's do, so it probably exaggerates differences between layers. The slab's free faces can set its gap.", "note": "This is one small glass. Its step scatters by about 0.8 V from glass to glass, so only the mean of many is a prediction. A state's shares are as the DFT code divides it among the atoms, and another division would give other shares.", "caution": "Some of these results are doubtful; see the notes after them.", "zero_of_the_shifts": "The blank only adds HfO₂ to HfO₂, which should shift nothing, yet its vacuum step lies 0.26 ± 0.05 V from that of the stack with no layer, for an unknown cause. So the zero of these shifts is unsure by about that much, and those from the blank were mostly more negative than the measured ones.", "threshold_shift_of_all_cells_V": {"mean": -0.404, "standard_error": 0.085, "cells": 128, "mean_from_the_stack_with_no_layer": -0.139}, "r2SCAN": {"vacuum_step_hafnia_less_silica_eV": -2.329, "slab_gap_eV": 3.924, "highest_filled_state_shares": {"O": 0.95, "Si": 0.03, "Hf": 0.0, "Mg": 0.02}, "lowest_empty_state_shares": {"O": 0.39, "Si": 0.0, "Hf": 0.61, "Mg": 0.0}, "threshold_shift_V": 0.504, "largest_force_left_eV_per_angstrom": 0.104, "dopants": {"Mg": {"effective_coordination_number": 3.87, "oxygen_bond_angstrom": 2.009, "share_of_its_oxygens_on_Si": 0.44, "share_of_its_oxygens_on_Hf": 0.72}}, "Si_O_Si_bridges": 40, "oxygens_on_one_Si": 16, "O_O_bonds": 0}, "structure_from_the_learned_potentials": {"cell_angstrom": [10.5, 10.5, 28.0], "elements": "O Si O O O O O O Si Si O O O Si O O O Si O O Si O O O Si Si O Si Si Si Si O O O O O O Si Si O Si O Si O O O O O Si Si O O O Si O O O Si O O Si O Si O O Si Si O O O O O Hf O O O Hf O O O O O O O O O Hf O Hf O O O O O O O Hf O O O O O Hf O Hf O O O Hf O Hf Hf Hf O O O Hf O Hf Hf O O O Hf Hf O Hf O Hf O O Hf O O O Hf O Hf Hf Hf O Hf O O Mg O O Mg O Mg Mg O O Mg Mg Mg Mg O O O", "tags": "1100001100011111010100011011000110001000100101011100010010010101011010002121112222112222121221221112211112122222121211112112212221221111121221111111111111111111", "positions_angstrom": [[9.808, 4.881, 12.152], [0.813, 1.165, 9.279], [7.84, 9.416, 5.612], [8.157, 5.403, 7.401], [1.144, 0.239, 5.859], [3.814, 4.537, 5.599], [6.818, 8.764, 10.097], [6.702, 0.878, 9.694], [5.002, 1.686, 6.134], [2.759, 5.348, 6.562], [5.724, 2.92, 5.388], [3.76, 0.784, 11.866], [4.425, 10.03, 9.663], [3.482, 8.276, 13.036], [7.234, 4.4, 11.382], [1.649, 5.399, 15.605], [7.448, 3.324, 8.91], [8.581, 5.281, 11.201], [1.737, 1.59, 7.981], [2.048, 1.081, 13.779], [8.158, 5.497, 5.774], [0.932, 2.723, 5.661], [3.029, 6.828, 5.98], [9.26, 5.022, 9.74], [3.243, 10.208, 10.754], [9.995, 9.21, 8.664], [9.544, 8.656, 10.13], [5.653, 4.354, 10.958], [6.322, 9.556, 6.178], [4.019, 7.942, 6.596], [8.679, 4.283, 8.452], [5.253, 5.624, 9.975], [8.127, 6.81, 11.326], [1.177, 5.092, 6.461], [6.14, 9.698, 7.796], [0.122, 8.522, 5.616], [2.254, 2.774, 15.747], [4.744, 5.787, 8.458], [5.435, 4.437, 5.843], [9.903, 0.354, 8.714], [2.829, 4.296, 15.708], [5.652, 0.36, 5.518], [0.051, 3.935, 6.238], [4.82, 1.546, 14.225], [9.838, 3.474, 7.633], [5.259, 3.035, 10.095], [8.956, 8.503, 7.652], [9.751, 2.473, 15.129], [8.604, 3.575, 15.464], [6.221, 2.278, 9.037], [4.578, 7.365, 8.033], [5.369, 8.294, 5.764], [9.338, 4.465, 5.285], [8.144, 8.38, 10.941], [8.583, 6.984, 5.374], [2.973, 9.179, 6.505], [0.478, 2.38, 10.228], [1.333, 9.26, 6.462], [5.412, 1.902, 7.679], [4.864, 4.323, 12.338], [9.041, 8.372, 6.03], [7.56, 9.955, 15.313], [1.845, 1.586, 6.361], [8.001, 9.112, 12.36], [5.596, 4.886, 7.405], [3.605, 0.72, 13.498], [6.009, 9.945, 9.36], [3.397, 1.702, 5.951], [1.818, 0.112, 10.104], [3.217, 5.222, 8.145], [0.969, 8.95, 8.019], [6.674, 5.241, 5.144], [6.377, 7.79, 22.429], [3.83, 2.548, 19.225], [10.333, 6.052, 22.803], [8.945, 6.074, 19.207], [8.396, 8.528, 14.17], [3.889, 6.114, 19.223], [2.275, 9.548, 22.85], [5.08, 9.539, 22.799], [2.593, 4.292, 21.026], [10.374, 4.304, 20.84], [2.193, 7.457, 13.589], [6.838, 0.564, 17.48], [2.275, 6.042, 22.844], [7.849, 0.794, 21.038], [6.375, 0.791, 22.426], [7.521, 9.544, 22.856], [9.872, 4.294, 18.634], [10.38, 0.795, 20.843], [10.046, 7.344, 14.041], [10.325, 2.555, 22.794], [2.599, 0.793, 21.035], [1.756, 4.672, 12.817], [5.13, 7.785, 20.841], [7.852, 7.798, 21.045], [2.915, 9.502, 17.331], [7.102, 2.983, 15.123], [4.109, 0.852, 17.14], [5.123, 4.29, 20.833], [2.269, 2.547, 22.845], [8.676, 4.272, 16.999], [5.414, 1.04, 18.712], [9.399, 9.587, 19.119], [2.617, 2.241, 17.662], [10.382, 7.809, 20.85], [9.842, 0.453, 16.904], [7.846, 4.299, 21.033], [3.713, 6.042, 21.316], [7.516, 2.544, 22.844], [8.964, 6.048, 21.329], [1.126, 4.296, 22.423], [0.285, 5.53, 13.937], [5.128, 0.786, 20.838], [9.323, 7.834, 16.966], [5.078, 6.035, 22.795], [5.259, 7.672, 18.657], [7.174, 7.218, 15.176], [10.352, 7.554, 18.665], [0.487, 0.906, 15.058], [5.074, 2.543, 22.792], [0.814, 2.848, 18.221], [4.118, 4.693, 14.828], [1.131, 7.798, 22.433], [1.126, 0.796, 22.428], [0.77, 5.722, 18.347], [3.715, 9.543, 21.322], [7.521, 6.041, 22.854], [8.959, 2.548, 21.32], [1.711, 8.111, 18.108], [10.331, 9.556, 22.814], [3.71, 2.544, 21.315], [1.734, 9.855, 15.809], [6.237, 2.841, 18.558], [4.266, 9.512, 19.077], [8.227, 9.63, 17.216], [9.082, 2.465, 19.263], [6.371, 4.292, 22.421], [10.372, 0.977, 18.736], [8.968, 9.548, 21.334], [2.6, 7.795, 21.038], [5.085, 4.388, 18.678], [1.807, 0.478, 18.338], [6.963, 8.397, 18.174], [6.414, 1.085, 15.487], [6.13, 5.858, 17.864], [3.854, 9.618, 13.913], [0.962, 8.606, 14.481], [3.424, 4.339, 17.303], [2.504, 6.265, 17.727], [5.255, 7.18, 15.163], [4.176, 7.82, 16.86], [10.045, 9.945, 14.22], [0.78, 3.779, 11.402], [3.492, 5.517, 13.086], [5.448, 3.42, 14.002], [7.855, 6.34, 16.874], [3.156, 8.758, 11.516], [4.652, 7.189, 13.295], [9.052, 4.89, 14.651]]}, "structure_after_r2SCAN": {"cell_angstrom": [10.5, 10.5, 28.0], "elements": "O Si O O O O O O Si Si O O O Si O O O Si O O Si O O O Si Si O Si Si Si Si O O O O O O Si Si O Si O Si O O O O O Si Si O O O Si O O O Si O O Si O Si O O Si Si O O O O O Hf O O O Hf O O O O O O O O O Hf O Hf O O O O O O O Hf O O O O O Hf O Hf O O O Hf O Hf Hf Hf O O O Hf O Hf Hf O O O Hf Hf O Hf O Hf O O Hf O O O Hf O Hf Hf Hf O Hf O O Mg O O Mg O Mg Mg O O Mg Mg Mg Mg O O O", "tags": "1100001100011111010100011011000110001000100101011100010010010101011010002121112222112222121221221112211112122222121211112112212221221111121221111111111111111111", "positions_angstrom": [[9.744, 4.96, 12.166], [0.794, 1.184, 9.273], [7.84, 9.416, 5.612], [8.157, 5.403, 7.401], [1.144, 0.239, 5.859], [3.814, 4.537, 5.599], [6.773, 8.788, 10.096], [6.717, 0.894, 9.689], [5.002, 1.686, 6.134], [2.759, 5.348, 6.562], [5.724, 2.92, 5.388], [3.561, 0.84, 11.927], [4.418, 10.12, 9.718], [3.182, 8.338, 13.056], [7.189, 4.4, 11.403], [1.456, 5.627, 15.648], [7.448, 3.324, 8.91], [8.519, 5.3, 11.184], [1.737, 1.59, 7.981], [1.749, 1.195, 13.81], [8.158, 5.497, 5.774], [0.932, 2.723, 5.661], [3.029, 6.828, 5.98], [9.234, 5.018, 9.751], [3.19, 10.252, 10.764], [9.995, 9.21, 8.664], [9.506, 8.686, 10.144], [5.615, 4.358, 10.963], [6.322, 9.556, 6.178], [4.019, 7.942, 6.596], [8.679, 4.283, 8.452], [5.241, 5.626, 9.979], [8.047, 6.818, 11.264], [1.177, 5.092, 6.461], [6.14, 9.698, 7.796], [0.122, 8.522, 5.616], [1.9, 2.95, 15.787], [4.744, 5.787, 8.458], [5.435, 4.437, 5.843], [9.903, 0.354, 8.714], [2.56, 4.437, 15.726], [5.652, 0.36, 5.518], [0.051, 3.935, 6.238], [4.522, 1.613, 14.294], [9.838, 3.474, 7.633], [5.247, 3.031, 10.105], [8.956, 8.503, 7.652], [9.434, 2.582, 15.256], [8.336, 3.751, 15.482], [6.217, 2.286, 9.035], [4.578, 7.365, 8.033], [5.369, 8.294, 5.764], [9.338, 4.465, 5.285], [8.092, 8.396, 10.934], [8.583, 6.984, 5.374], [2.973, 9.179, 6.505], [0.468, 2.401, 10.236], [1.333, 9.26, 6.462], [5.412, 1.902, 7.679], [4.779, 4.37, 12.326], [9.041, 8.372, 6.03], [7.224, 10.064, 15.363], [1.845, 1.586, 6.361], [7.893, 9.069, 12.384], [5.596, 4.886, 7.405], [3.306, 0.796, 13.544], [5.989, 9.979, 9.356], [3.397, 1.702, 5.951], [1.776, 0.112, 10.086], [3.217, 5.222, 8.145], [0.969, 8.95, 8.019], [6.674, 5.241, 5.144], [5.93, 7.976, 22.495], [3.392, 2.741, 19.296], [9.886, 6.237, 22.868], [8.518, 6.251, 19.259], [8.108, 8.611, 14.257], [3.444, 6.28, 19.284], [1.828, 9.734, 22.916], [4.633, 9.725, 22.865], [2.146, 4.478, 21.092], [9.927, 4.489, 20.905], [1.796, 7.594, 13.458], [6.41, 0.737, 17.514], [1.828, 6.228, 22.91], [7.402, 0.979, 21.104], [5.928, 0.977, 22.492], [7.074, 9.73, 22.922], [9.466, 4.47, 18.685], [9.933, 0.98, 20.908], [9.77, 7.485, 14.202], [9.878, 2.741, 22.859], [2.152, 0.978, 21.1], [1.635, 4.698, 12.95], [4.683, 7.97, 20.907], [7.405, 7.983, 21.111], [2.498, 9.676, 17.416], [6.843, 3.145, 15.12], [3.672, 1.028, 17.223], [4.676, 4.475, 20.899], [1.822, 2.733, 22.91], [8.321, 4.484, 17.002], [4.987, 1.211, 18.762], [8.956, 9.776, 19.203], [2.205, 2.432, 17.72], [9.935, 7.994, 20.916], [9.451, 0.584, 16.976], [7.399, 4.484, 21.099], [3.266, 6.228, 21.382], [7.069, 2.73, 22.91], [8.517, 6.233, 21.395], [0.678, 4.482, 22.488], [0.132, 5.716, 13.929], [4.682, 0.972, 20.904], [8.909, 8.02, 17.056], [4.631, 6.221, 22.86], [4.824, 7.845, 18.734], [6.845, 7.32, 15.269], [9.942, 7.735, 18.738], [0.155, 1.033, 15.108], [4.627, 2.728, 22.858], [0.394, 3.029, 18.272], [3.89, 4.743, 14.87], [0.684, 7.983, 22.498], [0.679, 0.982, 22.493], [0.356, 5.904, 18.397], [3.268, 9.729, 21.387], [7.074, 6.226, 22.92], [8.512, 2.734, 21.385], [1.293, 8.291, 18.19], [9.884, 9.741, 22.879], [3.263, 2.729, 21.381], [1.364, 9.984, 15.86], [5.808, 3.009, 18.641], [3.826, 9.689, 19.159], [7.815, 9.797, 17.289], [8.658, 2.656, 19.326], [5.924, 4.478, 22.487], [9.952, 1.16, 18.792], [8.521, 9.734, 21.399], [2.153, 7.981, 21.104], [4.668, 4.561, 18.755], [1.377, 0.667, 18.389], [6.516, 8.596, 18.255], [6.151, 1.23, 15.513], [5.718, 6.039, 17.96], [3.47, 9.684, 13.965], [0.673, 8.806, 14.418], [3.09, 4.488, 17.338], [2.083, 6.435, 17.712], [4.923, 7.28, 15.299], [3.764, 7.988, 16.933], [9.706, 10.113, 14.248], [0.696, 3.719, 11.538], [3.379, 5.518, 13.068], [5.199, 3.474, 14.029], [7.469, 6.508, 17.022], [3.103, 8.794, 11.504], [4.31, 7.246, 13.442], [8.938, 4.981, 14.633]]}, "notes_on_the_results": {"known_limit": "The melt's height was fixed by an assumed volume for each oxide, mostly near its crystal's, so the added thickness largely repeats that input, and says little about which volumes suit a glass. Also, the blank's own HfO₂ opens about two Si–O–Si bridges a cell, and leaves about four more oxygens on one Si, so a gain in bridges against the blank needn't mean that a layer makes any. "}, "run_times": ["melt and quench of 2 cells with the learned potential PET-MAD, 64 runs (160 atoms): 1,959 to 4,689 s each on 4 vCPUs (AMD EPYC, Intel Xeon).", "r²SCAN relaxation, 128 runs (160 atoms): 95 to 532 s each on 16 vCPUs (AMD EPYC, Intel Xeon).", "HSE06 single point, 4 runs (160 atoms): 400 to 609 s each on 16 vCPUs (AMD EPYC, Intel Xeon)."]}